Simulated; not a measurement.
{"formula": "SrCo(CO3)2", "space_group": "P-1", "property": "lattice thermal conductivity", "of": {"temperature_K": 300}, "method": {"name": "harmonic phonons by finite displacements in r²SCAN+U", "program": "Our DFT code for the forces and phonopy 4.13 for the interpolation, with our own scripts for the force constants and sums", "known_error": "In our tests of r²SCAN, 11 of 136 crystals with a measured structure had an imaginary mode, and in 7 crystals whose lowest mode was at 20i to 73i cm⁻¹, VASP's lay within 9 cm⁻¹ of it."}, "notes": ["Wavevectors q are in the reciprocal axes of the conventional cell.", "The remaining notes are on the crystal's structure and ground state.", "The crystal's structure is within 0.1 Å of space group R-3.", "In our tests on oxides, the gap in r²SCAN with a U missed measured ones by 0.5 eV on average, and was about as often too wide as too narrow.", "r²SCAN+U can choose the wrong magnetic order, or give one to a crystal that really has none.", "With a U, an order of the d orbitals can distort a crystal far more than it really does."], "caution": "Some of these results are doubtful; see the notes after them.", "values": {"conductivity_W_per_m_K": null}, "structure": {"cell": {"a": 4.904, "b": 4.908, "c": 6.219, "alpha": 90.47, "beta": 112.91, "gamma": 119.58}, "sites": [["Sr", "1a", 0, 0, 0], ["Co", "1g", 0, 0.5, 0.5], ["C", "2i", 0.4783, 0.2378, 0.7183], ["O", "2i", 0.2352, 0.5293, 0.2756], ["O", "2i", 0.2485, 0.2903, 0.7236], ["O", "2i", 0.4325, 0.9569, 0.7242]], "relaxed_in": "r²SCAN+U (U = 2.3 eV on Co)", "starting_structure": "a guess, made by putting other elements into a known structure and scaling its cell"}, "ground_state": {"method": "r²SCAN+U", "program": "our DFT code", "energy_above_hull_meV_per_atom": 26, "magnetic_order": "antiferromagnetic"}, "notes_on_the_results": {"notes": ["No conductivity was calculated, since the Boltzmann equation needs every phonon to be real.", "There are imaginary modes at 1 of the 8 wavevectors that were calculated. The lowest calculated mode is 19i cm⁻¹ at q = (1/2, 1/2, 1/2). It has 43% of its kinetic energy on Sr, 38% on O and 15% on Co. O moves furthest. So the crystal would probably distort at 0 K, unless zero-point motion prevents it. Heat can make such a structure stable, which harmonic phonons can't show.", "Its d or f orbitals are ordered, and how its modes split depends on which of their states the search found.", "The remaining notes are on the crystal's structure and ground state.", "The crystal's relaxation began in space group R-3 with 10 atoms in the primitive cell, and didn't keep that symmetry."]}, "run_times": {"this_property": ["Our DFT code, r²SCAN+U single point, 153 runs (spin-polarised): from 8 s (20 atoms, 48 k-points) to 39 s (40 atoms, 24 k-points) on 16 vCPUs (AMD EPYC), summing to 58 min.", "Our DFT code, PBEsol+U single point, 4 runs (20 atoms, spin-polarised): from 9 s (24 k-points, light settings) to 17 s (40 k-points) on 4 vCPUs (AMD EPYC), summing to 50 s.", "Our DFT code, PBEsol+U single point (20 atoms, 168 k-points, spin-polarised): 14 s on 16 vCPUs (AMD EPYC).", "Our DFT code, PBEsol+U search for the lowest filling of the orbitals, 2 runs (20 atoms, 18 k-points, spin-polarised, light settings): 9 to 73 s each on 4 vCPUs (AMD EPYC).", "Our DFT code, PBEsol+U relaxation (20 atoms, 40 k-points, spin-polarised, 6 steps): 13 s on 16 vCPUs (AMD EPYC).", "Our DFT code, PBEsol+U single point with band energies, 2 runs (20 atoms, 168 k-points, spin-polarised): 19 s (bands at 45 k-points) and 31 s (bands at 187 k-points) on 16 vCPUs (AMD EPYC).", "Our DFT code, PBEsol+U DFPT permittivity and Born charges with their ground state (20 atoms, 80 k-points, further k-points of its own for the field's response, spin-polarised): 1.9 min on 16 vCPUs (AMD EPYC).", "phonopy, phonon spectrum and thermal properties from given force constants (10 atoms): 5 s on 4 vCPUs (Intel Xeon).", "phonopy, phonon density of states from given force constants (10 atoms): 3 s on 4 vCPUs (Intel Xeon).", "Together these used 16 vCPU-hours."]}}